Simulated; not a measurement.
{"formula": "ZrV2", "space_group": "Fd-3m", "property": "sound speeds, the Debye temperature, and rough estimates of the thermal conductivity", "method": {"name": "Christoffel's equation for sound, starting from the crystal as relaxed in revPBE+D3", "program": "dft", "run_in": "revPBE+D3", "by_quantity": ["Debye temperature, longitudinal speed of sound, transverse speed of sound: revPBE+D3, from the elastic constants"], "in_general": "The elastic constants, from strained cells in the ground state's own method, give the speeds and the Debye temperature. Cahill's model gives the conductivity of a glass, and Slack's formula a rough one for the crystal, with no scattering calculated and the anharmonicity guessed from Poisson's ratio. In our test on 51 measured crystals, with r²SCAN's elastic constants, Slack's was typically off by a factor of 2.6, either way. The ground state's own program gives the stresses. Our own scripts fit the elastic constants to them, and apply the published formulas."}, "structure": {"origin_choice": 2, "cell": {"a": 7.191}, "sites": [["Zr", "8a", 0.125, 0.125, 0.125], ["V", "16d", 0.5, 0.5, 0.5]], "relaxed_in": "revPBE+D3", "starting_structure": "a measured one from the Crystallography Open Database"}, "values": {"longitudinal_sound_speed_of_a_polycrystal_in_km/s": 5.14, "shear_sound_speed_of_a_polycrystal_in_km/s": 1.68, "Debye_mean_of_the_sound_speeds_in_km/s": 1.9, "highest_sound_speed_in_any_direction_in_km/s": 5.27, "lowest_sound_speed_in_any_direction_in_km/s": 1.52, "acoustic_impedance_of_a_polycrystal_in_MRayl": 35.5, "Debye_temperature_from_the_elastic_constants_in_K": 227, "least_lattice_thermal_conductivity_at_300_K_by_Cahill's_model_in_W/(m_K)": 0.68, "lattice_thermal_conductivity_at_300_K_by_Slack's_formula_in_W/(m_K)": null}, "notes_on_the_results": {"notes": ["Sound, from the elastic constants by the DFT code's revPBE+D3: in a polycrystal 5.14 km/s lengthwise and 1.68 in shear, from a bulk modulus of 157 GPa, a shear modulus of 19.4 GPa and a density of 6.90 g/cm³. Its acoustic impedance is 35.5 MRayl.", "The three waves' speeds in km/s are 5.27, 1.52 and 1.52 along a. Over all directions they range from 1.52 to 5.27.", "Debye temperature: 227 K, from a mean speed of 1.90 km/s, which is over the single crystal's directions and weights the slowest waves most.", "Cahill's model gives 0.68 W/(m K) at 300 K for the conductivity that its lattice would have as a glass, which is roughly the least that it could have.", "In revPBE+D3 it is a metal, whose electrons carry and scatter heat, so Slack's estimate is left out."]}, "run_times": {"this_calculation": ["revPBE+D3 relaxation in a fixed cell for the elastic constants, 2 runs (6 atoms, 13×13×13 k-mesh, 3 steps): 10 s each on 16 vCPUs (AMD EPYC)."]}}